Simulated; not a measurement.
{"material": "amorphous SiO₂/largely crystalline HfO₂ with an oxide layer of 75% Y and 25% Gd", "family": "dipole layers between amorphous silica and largely crystalline hafnia", "design": {"dopant": "Y", "codopant": "Gd", "share": 25}, "added_cations_1e14_per_cm2": {"Gd": 1.81, "Y": 5.44}, "method": "Learned potentials made this structure. NEP89 quenched the two films, and PET-MAD relaxed them, and then, with every mass set to 25 u, melted the middle of the stack at 5000 K, held it at 3200 K for 4.5 ps, cooled it to 1400 K in 9 ps and then to 100 K, and relaxed it. r²SCAN in VASP at 420 eV (PAW, Γ point, dipole correction) then relaxed it for up to 12 steps, towards 0.12 eV/Å. Atoms tagged 0 stayed where the potentials put them, and those tagged 2 moved as one body. A threshold shift is the vacuum step of a blank, which is the same stack with a layer of HfO₂, less this stack's. The learned potential is poor for open 4f shells, so it melted Y in place of Gd, and only the DFT relaxation tells the two apart. There Gd is trivalent, with its 4f electrons held in the core, so their levels are left out of the gap. Our DFT code has no PAW file of Eu, Gd or Yb with 4f in the core, so VASP calculated these cells. The undoped ones are our DFT code's.", "check_against_measurements": "This method missed its check: for six elements, differences between mean shifts were 0.32 V off, where 0.25 was allowed and predicting no change gives 0.44. That supports a large change's direction, and not its size. The other quantities are unchecked. Measured with Gd alone, in other stacks: about −0.35 V from a cap of unknown dose, though +0.11 V without the gate's silicon overlayer (Caraveo-Frescas et al., Applied Physics Letters, 2012). Measured with Y alone, in other stacks: −0.14 V for 0.1 nm of its oxide, and −0.22 V for 0.7 nm (Zheng et al., IEEE Transactions on Electron Devices, 2022).", "limits": "There is no silicon channel, gate metal or fixed charge, and the layer was put at the interface by hand. The potentials have no explicit long-range electrostatics. PET-MAD's energies favour large dipoles more than r²SCAN's do, so it probably exaggerates differences between layers. The slab's free faces can set its gap. The melt's height is fixed by an assumed volume for each oxide, which the added thickness mostly repeats.", "note": "This is one small glass. Its step scatters from glass to glass by 0.6 to 1.2 V, depending on the layer, so only the mean of many is a prediction. A state's shares are of its weight inside VASP's PAW spheres, and another division would give other shares.", "zero_of_the_shifts": "The blank only adds HfO₂ to HfO₂, which should shift nothing, yet its vacuum step lies 0.26 ± 0.05 V from that of the stack with no layer, for an unknown cause. So the zero of these shifts is unsure by about that much, and those from the blank were mostly more negative than the measured ones.", "threshold_shift_of_all_cells_V": {"mean": -0.417, "standard_error": 0.066, "cells": 128, "mean_from_the_stack_with_no_layer": -0.152}, "r2SCAN": {"vacuum_step_hafnia_less_silica_eV": -1.579, "slab_gap_eV": 3.987, "highest_filled_state_shares": {"Si": 0.0, "O": 0.89, "Hf": 0.07, "Y": 0.01, "Gd": 0.03}, "lowest_empty_state_shares": {"Si": 0.0, "O": 0.14, "Hf": 0.86, "Y": 0.0, "Gd": 0.0}, "threshold_shift_V": 0.183, "largest_force_left_eV_per_angstrom": 0.091, "dopants": {"Gd": {"effective_coordination_number": 4.36, "oxygen_bond_angstrom": 2.225, "share_of_its_oxygens_on_Si": 0.78, "share_of_its_oxygens_on_Hf": 0.11}, "Y": {"effective_coordination_number": 5.21, "oxygen_bond_angstrom": 2.284, "share_of_its_oxygens_on_Si": 0.42, "share_of_its_oxygens_on_Hf": 0.54}}, "Si_O_Si_bridges": 42, "oxygens_on_one_Si": 12, "O_O_bonds": 0}, "structure_from_the_learned_potentials": {"cell_angstrom": [10.5, 10.5, 29.0], "elements": "Si O O Si O O O O O O O O O O Si O O O O Si O Si O Si O O O Si O O Si O Si Si O O O O O Si O O Si Si Si Si Si O O O O O O Si Si O O O Si Si Si Si O O O O O O Si Si O O O O Hf O O Hf Hf O O Hf O O O O O Hf Hf O O Hf Hf O O Hf O O O O O Hf O O O Hf Hf Hf O O Hf O O O Hf O O O O O O O O Hf O Hf Hf Hf Hf O O O O O O O O Hf Hf Hf Hf O O O Y Gd Y O Gd Y O Y O O O O O O O O O Y Y O", "tags": "10011111001101001000000010101101100110010001010000011001001111001111100122122122222111111222112121112121222112121222112211221121211122121222111111111111111111111111", "positions_angstrom": [[5.912, 5.439, 9.732], [6.033, 1.217, 6.176], [3.886, 8.082, 8.492], [5.402, 3.026, 11.358], [5.18, 0.169, 15.005], [0.054, 7.127, 11.639], [10.469, 0.639, 9.191], [6.118, 3.862, 10.17], [4.447, 2.524, 7.902], [1.002, 2.716, 5.139], [5.225, 1.472, 10.876], [8.649, 1.218, 12.239], [8.086, 0.843, 7.862], [2.031, 5.487, 11.014], [3.244, 1.565, 8.432], [6.092, 9.52, 7.708], [6.072, 3.14, 12.797], [9.304, 9.105, 7.91], [6.905, 5.936, 5.904], [1.547, 9.244, 5.743], [5.449, 5.414, 8.155], [9.769, 4.477, 8.372], [0.288, 3.91, 7.271], [2.596, 6.413, 5.866], [6.624, 10.09, 12.237], [10.462, 9.365, 5.464], [8.354, 9.991, 10.227], [6.982, 0.121, 6.878], [8.529, 6.236, 13.864], [4.583, 5.982, 10.533], [2.14, 1.703, 5.754], [0.418, 0.766, 13.59], [2.762, 5.859, 14.333], [4.805, 9.402, 8.679], [7.857, 9.764, 5.81], [9.85, 3.111, 9.292], [3.764, 5.809, 13.029], [8.753, 5.523, 7.681], [1.642, 5.239, 5.268], [3.797, 0.172, 14.15], [5.622, 3.816, 6.003], [9.032, 7.354, 5.847], [8.516, 5.862, 6.117], [8.179, 10.233, 11.84], [4.952, 2.414, 6.352], [0.556, 2.045, 9.78], [9.152, 8.893, 6.275], [4.192, 6.049, 5.846], [2.104, 0.169, 5.202], [2.278, 7.878, 5.161], [9.487, 4.816, 5.256], [2.241, 2.019, 9.676], [2.636, 9.67, 14.685], [5.515, 5.344, 6.519], [2.284, 7.912, 8.243], [5.154, 9.465, 10.244], [2.138, 6.531, 7.421], [2.01, 1.713, 7.39], [9.066, 10.429, 8.825], [3.538, 5.25, 11.5], [0.862, 6.453, 10.426], [10.072, 1.835, 12.686], [3.814, 0.082, 8.27], [1.738, 9.137, 7.346], [1.51, 7.729, 9.631], [0.452, 2.142, 11.377], [7.166, 6.285, 10.241], [3.274, 1.715, 14.169], [5.24, 10.472, 11.499], [0.465, 4.179, 5.681], [3.65, 2.209, 5.404], [4.068, 10.24, 12.58], [7.27, 10.034, 23.795], [2.022, 3.022, 23.812], [4.703, 8.362, 19.442], [2.022, 10.027, 23.8], [4.465, 6.519, 23.861], [1.759, 8.315, 19.77], [5.894, 3.023, 22.321], [9.709, 3.026, 23.858], [7.269, 3.03, 23.788], [0.649, 10.028, 22.328], [9.711, 6.53, 23.852], [1.07, 4.822, 18.209], [8.669, 6.557, 19.946], [10.255, 3.113, 16.297], [1.621, 6.986, 14.253], [4.975, 3.26, 18.293], [7.34, 4.979, 19.749], [2.022, 6.53, 23.811], [4.466, 3.017, 23.856], [0.651, 3.029, 22.337], [2.432, 4.962, 19.636], [6.026, 1.328, 18.149], [10.035, 4.777, 22.043], [6.501, 1.104, 16.167], [2.058, 8.275, 21.848], [0.795, 10.061, 20.22], [6.065, 9.831, 20.183], [2.433, 4.291, 14.578], [7.306, 8.277, 21.843], [10.016, 6.301, 18.355], [10.033, 8.279, 22.037], [0.964, 7.933, 17.996], [2.061, 4.78, 21.855], [8.564, 8.278, 23.425], [3.314, 1.27, 23.434], [7.327, 1.101, 19.67], [6.504, 6.478, 15.729], [7.308, 4.785, 21.839], [2.121, 1.179, 19.708], [4.465, 10.02, 23.859], [9.034, 4.416, 18.853], [9.711, 10.028, 23.851], [8.561, 1.278, 23.422], [7.305, 1.278, 21.837], [0.841, 6.471, 20.201], [6.063, 6.661, 20.256], [10.034, 1.281, 22.038], [4.778, 1.271, 22.037], [3.256, 9.827, 19.569], [6.322, 4.851, 18.026], [4.783, 4.774, 22.046], [3.314, 8.269, 23.434], [3.398, 2.812, 19.502], [5.168, 6.432, 17.09], [8.561, 4.777, 23.426], [7.674, 8.25, 19.62], [5.896, 10.023, 22.326], [0.88, 2.888, 20.156], [3.318, 6.94, 19.928], [1.079, 1.226, 17.986], [2.058, 1.282, 21.849], [4.782, 8.271, 22.043], [9.397, 5.904, 16.505], [7.271, 6.529, 23.804], [6.378, 3.081, 20.103], [0.652, 6.528, 22.334], [5.9, 6.524, 22.331], [3.317, 4.771, 23.439], [10.365, 3.007, 18.276], [6.268, 7.948, 18.167], [8.901, 8.065, 17.929], [7.082, 2.8, 15.387], [8.349, 7.656, 15.68], [8.437, 6.93, 11.89], [9.72, 10.127, 17.605], [3.897, 8.058, 17.593], [1.266, 2.479, 14.902], [8.681, 4.311, 15.078], [10.008, 3.167, 13.603], [0.569, 8.964, 13.543], [3.865, 5.024, 18.218], [8.58, 10.016, 19.609], [3.658, 6.332, 15.623], [10.418, 5.561, 9.465], [3.878, 3.659, 11.573], [8.934, 9.053, 12.652], [7.952, 10.275, 16.322], [4.627, 2.728, 16.465], [8.809, 1.732, 18.484], [2.207, 8.095, 16.172], [4.685, 3.404, 14.41], [10.454, 8.88, 15.561]]}, "structure_after_r2SCAN": {"cell_angstrom": [10.5, 10.5, 29.0], "elements": "Si O O Si O O O O O O O O O O Si O O O O Si O Si O Si O O O Si O O Si O Si Si O O O O O Si O O Si Si Si Si Si O O O O O O Si Si O O O Si Si Si Si O O O O O O Si Si O O O O Hf O O Hf Hf O O Hf O O O O O Hf Hf O O Hf Hf O O Hf O O O O O Hf O O O Hf Hf Hf O O Hf O O O Hf O O O O O O O O Hf O Hf Hf Hf Hf O O O O O O O O Hf Hf Hf Hf O O O Y Gd Y O Gd Y O Y O O O O O O O O O Y Y O", "tags": "10011111001101001000000010101101100110010001010000011001001111001111100122122122222111111222112121112121222112121222112211221121211122121222111111111111111111111111", "positions_angstrom": [[5.854, 5.36, 9.734], [6.033, 1.217, 6.176], [3.886, 8.082, 8.492], [5.279, 2.958, 11.347], [5.012, -0.005, 15.008], [0.032, 7.144, 11.65], [10.43, 0.623, 9.254], [5.991, 3.77, 10.143], [4.447, 2.524, 7.902], [1.002, 2.716, 5.139], [5.027, 1.418, 10.861], [8.629, 1.173, 12.156], [8.086, 0.843, 7.862], [1.983, 5.483, 10.996], [3.244, 1.565, 8.432], [6.092, 9.52, 7.708], [5.984, 3.038, 12.773], [9.304, 9.105, 7.91], [6.905, 5.936, 5.904], [1.547, 9.244, 5.743], [5.449, 5.414, 8.155], [9.769, 4.477, 8.372], [0.288, 3.91, 7.271], [2.596, 6.413, 5.866], [6.54, 10.165, 12.239], [10.462, 9.365, 5.464], [8.273, 9.943, 10.199], [6.982, 0.121, 6.878], [8.37, 6.117, 13.851], [4.55, 5.926, 10.558], [2.14, 1.703, 5.754], [0.344, 0.663, 13.539], [2.596, 5.736, 14.322], [4.805, 9.402, 8.679], [7.857, 9.764, 5.81], [9.851, 3.112, 9.294], [3.644, 5.776, 13.051], [8.753, 5.523, 7.681], [1.642, 5.239, 5.268], [3.65, 0.03, 14.121], [5.622, 3.816, 6.003], [9.032, 7.354, 5.847], [8.516, 5.862, 6.117], [8.089, 10.202, 11.808], [4.952, 2.414, 6.352], [0.546, 2.038, 9.794], [9.152, 8.893, 6.275], [4.192, 6.049, 5.846], [2.104, 0.169, 5.202], [2.278, 7.878, 5.161], [9.487, 4.816, 5.256], [2.226, 2.001, 9.672], [2.471, 9.547, 14.662], [5.515, 5.344, 6.519], [2.284, 7.912, 8.243], [5.146, 9.42, 10.244], [2.138, 6.531, 7.421], [2.01, 1.713, 7.39], [9.04, 10.416, 8.838], [3.472, 5.225, 11.516], [0.833, 6.47, 10.426], [10.038, 1.775, 12.655], [3.814, 0.082, 8.27], [1.738, 9.137, 7.346], [1.492, 7.731, 9.624], [0.446, 2.162, 11.392], [7.144, 6.156, 10.216], [3.173, 1.585, 14.111], [5.133, 10.426, 11.499], [0.465, 4.179, 5.681], [3.65, 2.209, 5.404], [3.966, 10.096, 12.56], [6.976, 9.854, 23.736], [1.728, 2.843, 23.753], [4.401, 8.199, 19.429], [1.728, 9.848, 23.741], [4.171, 6.34, 23.802], [1.462, 8.143, 19.728], [5.6, 2.843, 22.262], [9.415, 2.847, 23.799], [6.975, 2.851, 23.729], [0.355, 9.849, 22.269], [9.417, 6.35, 23.793], [0.796, 4.652, 18.2], [8.364, 6.38, 19.895], [10.011, 2.959, 16.3], [1.442, 6.855, 14.246], [4.697, 3.092, 18.261], [7.058, 4.802, 19.702], [1.728, 6.35, 23.752], [4.171, 2.838, 23.797], [0.357, 2.85, 22.278], [2.157, 4.809, 19.602], [5.781, 1.18, 18.094], [9.74, 4.598, 21.984], [6.31, 0.955, 16.143], [1.764, 8.096, 21.789], [0.5, 9.884, 20.163], [5.761, 9.668, 20.146], [2.291, 4.155, 14.508], [7.012, 8.098, 21.784], [9.734, 6.13, 18.335], [9.739, 8.099, 21.978], [0.685, 7.745, 17.962], [1.767, 4.601, 21.796], [8.27, 8.098, 23.366], [3.02, 1.091, 23.374], [7.038, 0.924, 19.629], [6.264, 6.387, 15.739], [7.014, 4.606, 21.78], [1.842, 1.005, 19.668], [4.171, 9.841, 23.8], [8.754, 4.246, 18.829], [9.417, 9.848, 23.792], [8.267, 1.098, 23.363], [7.011, 1.099, 21.778], [0.544, 6.313, 20.164], [5.773, 6.478, 20.209], [9.739, 1.102, 21.979], [4.484, 1.092, 21.978], [2.954, 9.661, 19.541], [6.049, 4.676, 17.989], [4.489, 4.594, 21.987], [3.02, 8.09, 23.375], [3.116, 2.606, 19.443], [4.932, 6.281, 17.086], [8.267, 4.598, 23.366], [7.385, 8.076, 19.576], [5.602, 9.844, 22.267], [0.59, 2.698, 20.124], [3.016, 6.772, 19.904], [0.818, 1.067, 17.943], [1.764, 1.103, 21.79], [4.488, 8.092, 21.984], [9.148, 5.736, 16.49], [6.977, 6.35, 23.746], [6.079, 2.91, 20.061], [0.358, 6.349, 22.275], [5.606, 6.344, 22.272], [3.023, 4.592, 23.38], [10.08, 2.842, 18.263], [5.97, 7.804, 18.162], [8.626, 7.894, 17.911], [6.855, 2.663, 15.37], [8.146, 7.509, 15.65], [8.382, 6.835, 11.865], [9.485, 9.962, 17.614], [3.609, 7.886, 17.603], [1.153, 2.326, 14.979], [8.505, 4.149, 15.036], [9.912, 3.059, 13.629], [0.421, 8.872, 13.527], [3.606, 4.854, 18.235], [8.262, 9.844, 19.574], [3.44, 6.174, 15.651], [10.375, 5.575, 9.48], [3.785, 3.631, 11.609], [8.802, 8.996, 12.624], [7.755, 10.144, 16.299], [4.371, 2.607, 16.425], [8.547, 1.569, 18.501], [1.963, 7.96, 16.157], [4.559, 3.287, 14.375], [10.266, 8.76, 15.547]]}, "run_times": ["melt and quench of 2 cells with the learned potential PET-MAD, 64 runs (164 atoms): 2,762 to 4,802 s each on 4 vCPUs (AMD EPYC, Intel Xeon).", "r²SCAN relaxation in VASP, 128 runs (164 atoms): 996 to 7,577 s each on 16 vCPUs (AMD EPYC, Intel Xeon).", "HSE06 single point in VASP, 4 runs (164 atoms): 1,537 to 2,194 s each on 16 vCPUs (AMD EPYC, Intel Xeon)."]}